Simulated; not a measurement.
{"material": "amorphous Ti₆₁W₁₈Co₁₅Mo₆", "nominal_atomic_percent": {"Co": 15.0, "Mo": 6.0, "Ti": 61.0, "W": 18.0}, "how_its_cells_were_made": "The learned potential PET-OMat-S 1.0 cooled 6 melts of about 100 atoms (starting temperature 2000 to 2200 K) at 16 to 47 K/ps, with its pressure corrected to DFT's, to 45% of their starting temperature, and then to 300 K in a few ps. VASP, in r²SCAN at one k-point, with collinear spin from a ferromagnetic start, then relaxed each glass's atoms and volume at 0 K. So fast a quench leaves more disorder than a real glass has, and the composition may really crystallise or unmix.", "cell": "Number 6 of 6. One cell's values scatter about the glass's.", "atoms_in_the_cell": {"Co": 16, "Mo": 6, "Ti": 62, "W": 18}, "structure": {"method": "A learned potential's quench, relaxed in r²SCAN by VASP.", "cubic_cell_side_angstrom": 11.691, "positions_angstrom": {"Co": [[11.14, 1.39, 0.5], [1.2, 0.65, 10.11], [6.48, 0.91, 10.55], [10.37, 9.63, 3.58], [1.51, 3.05, 10.91], [11.49, 0.84, 7.98], [5.94, 8.43, 2.66], [9.8, 3.75, 0.5], [4.13, 2.34, 7.66], [6.48, 6.13, 6.81], [1.75, 1.68, 6.21], [2.15, 8.4, 1.25], [4.38, 0.12, 0.51], [7.74, 10.18, 3.31], [6.82, 1.87, 6.87], [1.3, 4.43, 6.79]], "Mo": [[1.85, 7.09, 7.96], [4.87, 5.96, 4.52], [9.89, 9.79, 8.22], [7.87, 8.91, 0.74], [5.47, 10.09, 10.42], [7.44, 9.78, 7.49]], "Ti": [[3.7, 4.23, 10.1], [8.42, 1.76, 8.94], [8.56, 6.44, 0.32], [4.68, 1.24, 5.53], [0.13, 0.03, 2.91], [3.64, 8.33, 3.85], [0.99, 5.08, 9.32], [6.9, 1.33, 3.41], [1.81, 6.49, 5.25], [9.97, 5.36, 2.42], [6.27, 5.63, 9.19], [6.7, 6.18, 2.42], [5.88, 2.87, 9.0], [3.79, 4.94, 7.66], [8.27, 5.47, 4.75], [11.38, 1.79, 5.04], [8.71, 7.19, 6.96], [10.53, 0.01, 10.12], [8.16, 7.74, 9.6], [6.73, 11.21, 1.22], [6.0, 3.96, 6.04], [1.84, 1.06, 0.73], [2.65, 4.7, 3.11], [0.52, 3.62, 1.55], [5.83, 2.26, 0.5], [10.0, 2.27, 2.64], [4.52, 9.16, 0.96], [9.14, 9.52, 5.45], [2.54, 11.41, 4.64], [1.82, 2.62, 8.41], [10.87, 8.06, 1.61], [3.74, 7.14, 10.18], [8.61, 2.63, 5.21], [2.58, 10.55, 2.13], [5.8, 8.16, 8.48], [10.93, 2.77, 10.2], [10.27, 8.92, 10.88], [0.08, 10.97, 5.93], [6.53, 8.34, 5.05], [0.67, 9.89, 8.85], [4.25, 7.37, 6.51], [5.23, 3.79, 3.23], [11.44, 8.3, 6.46], [11.12, 5.73, 11.48], [11.01, 7.3, 8.89], [9.39, 0.42, 6.87], [8.67, 1.4, 0.11], [2.65, 10.4, 10.87], [5.21, 10.66, 3.59], [3.03, 3.62, 5.46], [2.6, 0.07, 7.59], [7.85, 3.89, 10.8], [7.74, 3.68, 2.0], [0.09, 4.38, 4.4], [5.67, 0.08, 8.24], [10.87, 3.06, 7.41], [3.51, 9.46, 8.6], [7.95, 10.63, 10.23], [3.35, 3.27, 0.95], [4.01, 6.58, 1.68], [8.27, 4.31, 7.48], [3.74, 1.22, 10.15]], "W": [[9.63, 10.76, 1.38], [10.71, 6.96, 4.39], [1.2, 7.84, 10.79], [8.56, 7.82, 3.14], [1.92, 2.06, 3.44], [2.14, 5.58, 0.23], [0.96, 8.98, 3.78], [2.19, 9.19, 6.25], [7.01, 11.39, 5.56], [9.65, 5.14, 9.38], [1.0, 6.45, 2.46], [0.38, 10.44, 0.4], [10.91, 5.64, 6.76], [4.64, 10.15, 6.19], [9.39, 0.21, 4.17], [4.27, 1.3, 2.67], [5.46, 4.93, 0.29], [6.07, 7.33, 11.42]]}}, "density": {"method": "The volume that VASP's r²SCAN gave after the learned potential's quench.", "known_error": "Against 31 measured amorphous metals it was 3% high on average, and its root-mean-square error in a change was 9%.", "g_per_cm3": 8.1}}